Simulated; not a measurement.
{"formula": "K2Sn(OH)6", "space_group": "R-3", "property": "electric field gradients and quadrupole couplings", "method": {"name": "r²SCAN", "program": "dft", "known_error": "In our tests on 74 crystals, 83 quadrupole couplings of various elements lay typically 10% from the measured ones, and within 25% four times in five, though small ones can be far off."}, "notes": ["The gradients are for atoms at rest. Vzz is the tensor's principal value of largest size. A coupling is the size of eQVzz/h, for the isotope's tabulated quadrupole moment Q (Stone, IAEA, INDC(NDS)-0833, 2021).", "Spin–orbit coupling is left out, which can move the gradients at and beside Sn. In our tests it moved some heavy elements' by next to nothing, and Bi's in Bi₂Se₃ by over half.", "Our tests had no ²H. Where water or a CH₃, NH₃ or NH₄ group turns, a measured coupling is an average, and can be far smaller.", "The remaining notes are on the crystal's structure and ground state.", "The gap in r²SCAN is typically 20 to 30% too narrow, by our tests."], "caution": "Some of these results are doubtful; see the notes after them.", "values": {"sites": {"K": {"Vzz_1e21_V_per_m2": -0.79, "asymmetry": 0.0, "Vzz_axis": "along c", "isotope": "39K", "quadrupole_coupling_size_MHz": 1.16, "highest_NQR_line_MHz": 0.579}, "Sn": {"Vzz_1e21_V_per_m2": -2.2, "asymmetry": 0.0}, "O": {"Vzz_1e21_V_per_m2": 10.7, "asymmetry": 0.83, "isotope": "17O", "quadrupole_coupling_size_MHz": 6.65, "highest_NQR_line_MHz": 1.81}, "H": {"Vzz_1e21_V_per_m2": 3.64, "asymmetry": 0.04, "isotope": "2H", "quadrupole_coupling_size_MHz": 0.252, "highest_NQR_line_MHz": 0.191}}}, "structure": {"cell": {"a": 6.553, "c": 12.604}, "sites": [["K", "6c", 0, 0, 0.2884], ["Sn", "3a", 0, 0, 0], ["O", "18f", 0.04, 0.4611, 0.7598], ["H", "18f", 0.0043, 0.562, 0.8038]], "relaxed_in": "r²SCAN", "starting_structure": "a measured one from the Crystallography Open Database"}, "ground_state": {"method": "r²SCAN", "program": "dft", "energy_above_hull_meV_per_atom": 0, "magnetic_order": "none"}, "notes_on_the_results": {"notes": ["Where the asymmetry is near 1, Vzz's sign and axis say little."]}, "run_times": {"this_property": ["r²SCAN single point with electric field gradients (15 atoms, 7×7×7 k-mesh): 8 s on 4 vCPUs (AMD EPYC)."]}}